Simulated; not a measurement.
{"formula": "Cd0.75Sn0.25Se", "space_group": "P6_3mc", "property": "random alloy", "of": {"alloy": "Cd1-xSnxSe", "x": 0.25}, "method": {"name": "r²SCAN+rVV10 on a special quasirandom cell of 80 atoms, at 0 K and without the entropy of mixing; the gap is HSE06's without spin–orbit coupling, self-consistent on one k-point, plus what a dense mesh adds in the end members, and with degenerate band edges averaged", "program": "The DFT code, and icet 4.0 for the arrangement", "known_error": "In our tests on 14 alloys of tetrahedral semiconductors, the gap (with spin–orbit coupling, where that was calculated) was on average 0.2 eV narrower than the measured one (mostly at low temperature)."}, "notes": ["The distances are means over each shared site's 4 nearest atoms in the structure that is given, and leave out any bond that the cell has formed since.", "The formation energy is relative to hcp Cd, grey Sn and trigonal Se.", "Coordinates of k are in the reciprocal axes of the conventional cell."], "caution": "Some of these results are doubtful; see the notes after them.", "structure": {"cell": {"a": 4.349, "c": 7.059}, "sites": [[{"Cd": 0.75, "Sn": 0.25}, "2b", "1/3", "2/3", 0], ["Se", "2b", "1/3", "2/3", 0.3812]], "relaxed_in": "r²SCAN+rVV10", "starting_structure": "one between the relaxed CdSe and SnSe, both begun in the structure of CdSe, which is a measured one from the Crystallography Open Database"}, "values": {"band_gap_eV": 1.44, "band_gap_with_spin_orbit_eV": 1.42, "gap_type": null, "bowing_at_this_x_eV": null, "end_members_gaps_in_this_structure_eV": {"CdSe": 1.58}, "mixing_energy_meV_per_atom": 24.7, "interaction_parameter_eV_per_shared_site": 0.264, "formation_energy_eV_per_atom": -0.586, "density_g_per_cm3": 5.56, "volume_Å3_per_atom": 28.82, "volume_above_vegards_law_percent": -3.0, "mean_lengths_of_the_given_structures_bonds_Å": {"Cd–Se": 2.65, "Sn–Se": 2.89}}, "ground_state": {"method": "r²SCAN+rVV10", "program": "dft", "energy_above_hull_meV_per_atom": 78}, "notes_on_the_results": {"notes": ["The cell didn't keep the structure that is given, since its atoms moved up to 1.1 Å from their sites, so its values are those of a distorted form.", "The valence top has only 7% of its weight near k = (0.13, 0.12, 0) and the conduction bottom has only 44% of its weight at Γ, unlike an end member's, so the gap counts as neither direct nor indirect. It may be narrower in a larger cell.", "The gap with spin–orbit coupling is HSE06's, less the 0.02 eV that the coupling takes from r²SCAN+rVV10's gap in this cell.", "The bowing has no value, since the end members' structures differ too much. Taken as they stand, the gaps would give 4.51 eV.", "That figure is of the gap from near k = (0.13, 0.12, 0) to Γ, which is 1.99 eV in CdSe and 3.18 in SnSe.", "In the form that it relaxes to, SnSe has a gap of 0.99 eV.", "SnSe keeps this space group, but differs much from CdSe in its atoms' places or its cell's shape, and the mixing energy and Vegard's law are taken from that form.", "By a learned potential, SnSe would distort in this structure and gain 72 meV per atom. Its energy and volume leave that out, while the alloy's cell was free to distort, so the mixing energy may be too low, and the departure from Vegard's law may be the distortion's.", "Among measured and predicted phases the hull is of CdSe (P6_3mc) and SnSe (Pnma), and lies 53 meV per atom below those end members.", "The structure is the supercell's average, in CdSe's symmetry, and the atoms lie up to 1.09 Å from its sites. A learned potential took the relaxation's first steps, and DFT finished it."]}, "run_times": {"this_property": ["r²SCAN+rVV10 single point, 2 runs (4 atoms): 6 s (486 k-points) and 10 s (108 k-points, spin-polarised) on 4 vCPUs (AMD EPYC).", "r²SCAN+rVV10 relaxation (4 atoms, 108 k-points, 5 steps): 6 s on 4 vCPUs (AMD EPYC 9R45).", "r²SCAN+rVV10 single point with band energies, 2 runs (4 atoms, 108 k-points): 7 s (bands at 3 k-points) and 12 s (bands at 64 k-points) on 4 vCPUs (Intel Xeon).", "The learned potential PET-MAD, first guess at the structure, which DFT may not use (4 atoms): 13 s on 4 vCPUs (AMD EPYC).", "r²SCAN+rVV10 single point, 5 runs (4 atoms): from 8 s (100 k-points, spin-polarised) to 14 s (160 k-points) on 4 vCPUs (AMD EPYC), summing to 52 s.", "r²SCAN+rVV10 relaxation, 4 runs (4 atoms): from 7 s (100 k-points, 2 steps) to 20 s (384 k-points, 6 steps) on 4 vCPUs (AMD EPYC), summing to 60 s.", "r²SCAN+rVV10 relaxation (80 atoms, 2×2×2 k-mesh, 7 steps): 4.0 min on 16 vCPUs (AMD EPYC).", "r²SCAN+rVV10 single point with band energies, 4 runs (4 atoms): from 6 s (20 k-points, bands at 4 k-points) to 11 s (180 k-points, bands at 106 k-points) on 4 vCPUs (AMD EPYC), summing to 32 s.", "r²SCAN+rVV10 single point with band energies (80 atoms, 1 k-point, bands at 5 k-points): 64 s on 16 vCPUs (AMD EPYC).", "The learned potential PET-MAD, relaxations of the shaken end members, with the choice of their supercell (80 atoms): 2.7 min on 4 vCPUs (AMD EPYC).", "HSE06 single point with band energies, 4 runs (4 atoms, bands at 4 k-points): from 18 s (20 k-points) to 28 s (196 k-points) on 16 vCPUs (AMD EPYC), summing to 88 s.", "icet and the learned potential PET-MAD, search for a special quasirandom structure, and its relaxation to start DFT from (80 atoms): 2.7 min on 4 vCPUs (AMD EPYC).", "r²SCAN+rVV10+SOC single point with band energies, 2 runs (4 atoms, 20 k-points, bands at 4 k-points): 12 s each on 4 vCPUs (AMD EPYC).", "r²SCAN+rVV10+SOC single point with band energies (80 atoms, 1 k-point, bands at 2 k-points): 3.4 min on 16 vCPUs (AMD EPYC).", "HSE06 single point with unfolded bands (80 atoms, 1 k-point, bands at 3 k-points): 31 min on 32 vCPUs (AMD EPYC).", "Together these used 20 vCPU-hours.", "Its runs, timed or not, include those on its pure end members."]}}